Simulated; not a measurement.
{"formula": "CrOBr2", "space_group": "Immm", "property": "magnetic ground state among collinear orders", "method": {"name": "r²SCAN+U+rVV10 (U = 1 eV on Cr)", "program": "dft", "known_error": "On oxides and halides with a U in our tests, it told rightly whether a magnet has a net moment or is an antiferromagnet in 158 of 184, missed measured ordered moments by 0.3 μB on average, and gave an order to 10 of 11 that really have none. Its competing phases and elements may have used any of our builds. Put on one zero, their energies agreed within 0.13 meV per atom in nine of ten, but about one magnetic run in fifty ended in another state."}, "notes": ["The moments are spins alone, and a site's is that within a sphere whose radius is about 0.4 of its atom's shortest bond.", "The polarisation is averaged over about 0.1 eV."], "caution": "Some of these results are doubtful; see the notes after them.", "values": {"magnetic_order": "ferromagnetic", "kind_of_order_is_decided_in_this_method": false, "net_moment_μB_per_formula_unit": 2.0, "magnetisation_T": 0.29, "site_moments_μB": {"Cr": 1.87, "O": -0.3, "Br": -0.05}, "spin_polarisation_at_fermi_level_percent": 100, "whole_band_gap_of_the_insulating_spin_eV": 2.13, "list_of_orders": [{"order": "parallel spins", "energy_meV_per_magnetic_atom": 0}, {"order": "spins opposed in none of the Cr–Cr pairs at 3.57 Å, none at 3.60 Å and all at 6.79 Å", "energy_meV_per_magnetic_atom": 2.4}, {"order": "spins opposed in none of the Cr–Cr pairs at 3.57 Å, half at 3.60 Å and 1/4 at 6.79 Å", "energy_meV_per_magnetic_atom": 5.5}, {"order": "spins opposed in none of the Cr–Cr pairs at 3.57 Å, all at 3.60 Å and half at 6.79 Å", "energy_meV_per_magnetic_atom": 10.2}, {"order": "spins opposed in all of the Cr–Cr pairs at 3.57 Å, none at 3.60 Å and half at 6.79 Å", "energy_meV_per_magnetic_atom": 346}]}, "structure": {"cell": {"a": 3.575, "b": 3.598, "c": 12.594}, "sites": [["Cr", "2a", 0, 0, 0], ["O", "2b", 0, 0.5, 0.5], ["Br", "4j", 0.5, 0, 0.3602]], "relaxed_in": "r²SCAN+U+rVV10 (U = 1 eV on Cr)", "starting_structure": "a calculated one from the Open Quantum Materials Database"}, "ground_state": {"method": "r²SCAN+U+rVV10", "program": "dft", "energy_above_hull_meV_per_atom": 219}, "notes_on_the_results": {"notes": ["By their coarse meshes of k-points, the list's energies can be several meV off.", "The crystal's relaxation began in space group C2/m with 4 atoms in the primitive cell, and ended within 0.03 Å of the higher symmetry of space group Immm.", "The magnetic order is undecided, since the lowest states are too close to rank with confidence. One of them has opposed spins and no net moment, and the values are for another. The pairs that O bridges at over 140° are Cr–O–Cr at 3.57 Å (180°).", "This is the lowest state found from 12 collinear starts. The list's distances and energies, per Cr, are from rougher runs with fewer k-points, on the structure relaxed from parallel spins. With the two compared states relaxed and with the full k-points, the best other state lies 2.0 meV per Cr higher. The list leaves out further states, from +81 up.", "The electrons with a U may settle in several states, and this is the lowest that a search found in this cell.", "It is a half-metal, with its gap in the minority spin.", "The crystal comes out as a metal with its U, which suits insulators: a U favours moments, and an order of charges or orbitals that would open a gap can be missed."]}}